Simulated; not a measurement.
{"formula": "LaCuSn3", "space_group": "Cmmm", "property": "Mössbauer parameters", "of": {"nucleus": "119Sn"}, "method": {"name": "r²SCAN", "program": "dft", "known_error": "In our tests its isomer shifts missed 27 measured ones by 0.12 mm/s on average, and its splittings were typically a quarter off, and too large for tin(II)."}, "notes": ["The parameters are for atoms at rest. Velocities are for the γ ray of 23.87 keV. The splitting has the sign of eQVzz, for the excited level's tabulated quadrupole moment Q of −132 mb (Stone, IAEA, INDC(NDS)-0833, 2021). A site's number counts its element's sites in the structure's order.", "The isomer shift is against CaSnO₃ or SnO₂, from the density at the nucleus by a straight line that is fitted to the measured shifts of 27 sites. How well it ranks similar crystals hasn't been tested.", "Spin–orbit coupling is left out, which can move the gradients at and beside Sn. In our tests it moved some heavy elements' by next to nothing, and Bi's in Bi₂Se₃ by over half.", "Where the asymmetry is near 1, the signs and Vzz's axis say little.", "The remaining notes are on the crystal's structure and ground state.", "r²SCAN puts grey tin, the reference for Sn, about 0.1 eV per atom too far below white tin, the metal (against the real difference in Mehl et al., arXiv:2010.07168). So a metal's formation energy can be about 0.1 eV too high for each Sn atom, as our fit to measured intermetallics also finds, with a wide scatter. That changes its energy above the hull only where elemental Sn is a competing phase."], "values": {"sites": {"Sn1": {"isomer_shift_mm_per_s": 2.05, "quadrupole_splitting_mm_per_s": 0.83, "Vzz_1e21_V_per_m2": -9.12, "asymmetry": 0.76, "Vzz_axis": "along b (towards a neighbouring Sn)"}, "Sn2": {"isomer_shift_mm_per_s": 2.05, "quadrupole_splitting_mm_per_s": 0.85, "Vzz_1e21_V_per_m2": -9.04, "asymmetry": 0.92, "Vzz_axis": "along b (towards a neighbouring Sn)"}, "Sn3": {"isomer_shift_mm_per_s": 1.83, "quadrupole_splitting_mm_per_s": -1.16, "Vzz_1e21_V_per_m2": 13.5, "asymmetry": 0.47, "Vzz_axis": "along a"}}, "mean_isomer_shift_mm_per_s": 1.98}, "structure": {"cell": {"a": 4.622, "b": 23.797, "c": 4.614}, "sites": [["La", "4i", 0, 0.1675, 0], ["Cu", "4j", 0, 0.3891, 0.5], ["Sn", "4i", 0, 0.4406, 0], ["Sn", "4j", 0, 0.0596, 0.5], ["Sn", "4j", 0, 0.2839, 0.5]], "relaxed_in": "r²SCAN", "starting_structure": "a calculated one from the Alexandria database"}, "ground_state": {"method": "r²SCAN", "program": "dft", "energy_above_hull_meV_per_atom": 14, "magnetic_order": "none"}, "notes_on_the_results": {"notes": ["By Löwdin's projections, Sn1's valence shell holds 1.45 s and 2.75 p electrons, of which the p orbital along the axis of Vzz holds 0.96 electrons, and the two across it 0.89 each on average; Sn2's valence shell holds 1.45 s and 2.74 p electrons, of which the p orbital along the axis of Vzz holds 0.96 electrons, and the two across it 0.89 each on average; Sn3's valence shell holds 1.36 s and 2.98 p electrons, of which the p orbital along the axis of Vzz holds 0.84 electrons, and the two across it 1.07 each on average. These counts move charge from anions to cations, so they compare only between sites with like neighbours, and to about 0.03 electron. In our tests such counts followed large changes of a gradient, but not always those of about 10%. In a few test crystals an s electron was worth about +3.6 mm/s of shift, and a p electron −0.4."]}, "run_times": {"this_property": ["r²SCAN single point with electric field gradients, 2 runs (10 atoms): 15 s (720 k-points) and 34 s (1,620 k-points) on 16 vCPUs (AMD EPYC).", "r²SCAN single point (10 atoms, 432 k-points): 17 s on 16 vCPUs (AMD EPYC).", "Together these used 18 vCPU-minutes."]}}